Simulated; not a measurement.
{"formula": "LaPd2As2", "space_group": "I4/mmm", "property": "sound speeds, the Debye temperature, and rough estimates of the thermal conductivity", "method": {"name": "Christoffel's equation for sound, starting from the crystal as relaxed in revTPSS", "program": "VASP 6.6.1", "run_in": "revTPSS", "by_quantity": ["Debye temperature, longitudinal speed of sound, transverse speed of sound: revTPSS, from the elastic constants"], "in_general": "The elastic constants, from strained cells in the ground state's own method, give the speeds and the Debye temperature. Cahill's model gives the conductivity of a glass, and Slack's formula a rough one for the crystal, with no scattering calculated and the anharmonicity guessed from Poisson's ratio. In our test on 51 measured crystals, with r²SCAN's elastic constants, Slack's was typically off by a factor of 2.6, either way. The ground state's own program gives the stresses. Our own scripts fit the elastic constants to them, and apply the published formulas."}, "values": {"longitudinal_sound_speed_of_a_polycrystal_in_km/s": 4.51, "shear_sound_speed_of_a_polycrystal_in_km/s": 2.31, "Debye_mean_of_the_sound_speeds_in_km/s": 2.57, "highest_sound_speed_in_any_direction_in_km/s": 4.71, "lowest_sound_speed_in_any_direction_in_km/s": 1.87, "acoustic_impedance_of_a_polycrystal_in_MRayl": 39.3, "Debye_temperature_from_the_elastic_constants_in_K": 287, "least_lattice_thermal_conductivity_at_300_K_by_Cahill's_model_in_W/(m_K)": 0.66, "lattice_thermal_conductivity_at_300_K_by_Slack's_formula_in_W/(m_K)": null}, "structure": {"cell": {"a": 4.278, "c": 10.439}, "sites": [["La", "2a", 0, 0, 0], ["Pd", "4d", 0, 0.5, 0.25], ["As", "4e", 0, 0, 0.3798]], "relaxed_in": "revTPSS", "starting_structure": "a calculated one from the Materials Project"}, "notes_on_the_results": {"notes": ["Sound, from the elastic constants by VASP's revTPSS: in a polycrystal 4.51 km/s lengthwise and 2.31 in shear, from a bulk modulus of 116 GPa, a shear modulus of 46.4 GPa and a density of 8.72 g/cm³. Its acoustic impedance is 39.3 MRayl.", "The three waves' speeds in km/s are 4.54, 2.58 and 2.17 along a; 4.27, 2.58 and 2.58 along c. Over all directions they range from 1.87 to 4.71.", "Debye temperature: 287 K, from a mean speed of 2.57 km/s, which is over the single crystal's directions and weights the slowest waves most.", "Cahill's model gives 0.66 W/(m K) at 300 K for the conductivity that its lattice would have as a glass, which is roughly the least that it could have.", "In revTPSS it is a metal, whose electrons carry and scatter heat, so Slack's estimate is left out."]}, "run_times": {"this_calculation": ["The learned potential PET-OMat, finite-difference Hessian to precondition DFT's relaxation, 4 runs (5 atoms): 11 s each on 4 vCPUs (AMD EPYC), summing to 44 s.", "VASP, revTPSS relaxation in a fixed cell for the elastic constants, 4 runs (5 atoms, 16×16×16 k-mesh): from 12 min (2 steps) to 2.2 h (6 steps) on 32 vCPUs (AMD EPYC), summing to 4.3 h.", "Together these used 136 vCPU-hours."]}}